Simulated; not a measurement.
{"formula": "BaAu2BiSb", "space_group": "P2_1/m", "property": "electric field gradients and quadrupole couplings", "method": {"name": "r²SCAN+rVV10", "program": "dft", "known_error": "These runs use's own PAW data, which differ from the ground state's."}, "notes": ["Spin–orbit coupling is left out, which can move the gradients at and beside Au, Bi and Sb. In our tests it moved some heavy elements' by next to nothing, and Bi's in Bi₂Se₃ by over half."], "values": {"sites": {"Ba": {"Vzz_1e21_V_per_m2": -2.39, "asymmetry": 0.67, "isotope": "137Ba", "quadrupole_coupling_size_MHz": 13.6, "highest_NQR_line_MHz": 7.3}, "Au1": {"Vzz_1e21_V_per_m2": 4.12, "asymmetry": 0.06, "isotope": "197Au", "quadrupole_coupling_size_MHz": 54.5, "highest_NQR_line_MHz": 27.3}, "Au2": {"Vzz_1e21_V_per_m2": 8.9, "asymmetry": 0.15, "isotope": "197Au", "quadrupole_coupling_size_MHz": 118, "highest_NQR_line_MHz": 59.1}, "Bi": {"Vzz_1e21_V_per_m2": -13.8, "asymmetry": 0.34, "Vzz_axis": "along a", "isotope": "209Bi", "quadrupole_coupling_size_MHz": 141, "highest_NQR_line_MHz": 23.3}, "Sb": {"Vzz_1e21_V_per_m2": -22.8, "asymmetry": 0.37, "isotope": "121Sb", "quadrupole_coupling_size_MHz": 299, "highest_NQR_line_MHz": 87.5}}}, "structure": {"cell": {"a": 5.1, "b": 4.891, "c": 10.978, "beta": 91.66}, "sites": [["Ba", "2e", 0.2295, 0.25, 0.2524], ["Au", "2e", 0.2515, 0.25, 0.6172], ["Au", "2e", 0.83, 0.25, 0.0029], ["Bi", "2e", 0.3197, 0.25, 0.8746], ["Sb", "2e", 0.7476, 0.25, 0.5031]], "relaxed_in": "r²SCAN+rVV10", "starting_structure": "a calculated one, made by putting other elements into a structure from the Materials Project or the Crystallography Open Database and relaxing it with the learned potential PET-OMat"}, "ground_state": {"method": "r²SCAN+rVV10", "program": "dft", "energy_above_hull_meV_per_atom": 48, "magnetic_order": "none"}, "notes_on_the_results": {"notes": ["The gradients are for atoms at rest. Vzz is the tensor's principal value of largest size. A coupling is the size of eQVzz/h, for the isotope's tabulated quadrupole moment Q (Stone, IAEA, INDC(NDS)-0833, 2021, and for Bi arXiv:2503.19488). A site's number counts its element's sites in the structure's order.", "By Löwdin's projections in the DFT code, Bi's p orbital along the axis of Vzz holds 1.25 electrons, and the two across it 1.18 each on average. These counts move charge from anions to cations, so they compare only between sites with like neighbours, and to about 0.03 electron. In our tests an imbalance of under 0.2 electron followed the gradient poorly.", "The gradient at Au1 and Au2 is less sure than the known error says. Those of linear gold(I) were 11 to 38% too small, and those of square-planar gold(III) up to 1.9 mm/s off, most of all where the measured one is near zero.", "At Ba, Au1, Au2 and Sb, a coarser mesh of k-points may change the gradient by up to a quarter, or by 0.04 × 10²¹ V/m² where it is small.", "The remaining notes are on the crystal's structure and ground state.", "The crystal lies 48 meV per atom above another structure of this formula, one from OQMD in space group P2_1/m too but with its atoms arranged differently."]}, "run_times": {"this_property": ["r²SCAN+rVV10 single point with electric field gradients (10 atoms, 1,440 k-points): 41 s on 16 vCPUs (Intel Xeon).", "r²SCAN+rVV10 single point with electric field gradients on a coarser k-mesh as a check (10 atoms, 648 k-points): 60 s on 4 vCPUs (Intel Xeon).", "r²SCAN+rVV10 single point (10 atoms, 360 k-points): 14 s on 16 vCPUs (AMD EPYC).", "Together these used 19 vCPU-minutes."]}}